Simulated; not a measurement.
{"formula": "MnCrBr6", "space_group": "C2/m", "property": "orbital make-up of the electronic states", "method": {"name": "r²SCAN+U+rVV10 (U = 1.7 eV on Mn and 1 eV on Cr), with Löwdin's projections of the states", "program": "our DFT code", "known_error": "In our tests on eleven compounds of Cr to Ni, VASP's U, which acts on other orbitals than our DFT code's, gave the d states 1 to 9 points more of the valence edge, in one made the lowest empty state another band's, and moved the d states' centre up by up to 0.4 eV and the anion's p down by up to 0.6 in the five where those were compared, while another choice of orbitals often changes a share by 10 to 60% of itself."}, "notes": ["Our DFT code projects the states on free atoms' orbitals, made orthogonal by Löwdin's method, and our own script averages over energy, so counts and shares are approximate.", "A shell's centre is the mean energy of the middle 80% of its filled states, over all its element's atoms, and its marks are the means around their 10% and 90% points. Its count includes its share of the bonds, so a formally empty shell has one too.", "Energies are from the Fermi level, and states are counted down to −12 eV, or −17 for Cr 3d and Br 4p. A shell may have gaps between its marks, so its centre is a mean and needn't be a level. Weight in a distant band can pull a mark far out, and the centre too.", "The U lowers the filled states of the shell that it acts on and raises the empty ones, so these figures depend on its size.", "Densities of states are of both spins, and are converged to about 5%, except beside narrow peaks and in dips. Those at the Fermi level are averaged over about 0.1 eV, so beside a steep edge they take in its tail.", "The rest of the states lies in shells that aren't named, such as most elements' outer s, or in no orbital, as between the atoms. Most metals' empty p shells aren't projected on, so their neighbours' counts and shares take in part of that weight.", "These states are calculated without spin–orbit coupling, which would split Br 4p.", "The remaining notes are on the crystal's structure and ground state.", "r²SCAN+U+rVV10 can choose the wrong magnetic order, or give one to a crystal that really has none."], "caution": "The crystal's structure or ground state is in some doubt; see the notes after the results.", "structure": {"cell": {"a": 6.427, "b": 11.153, "c": 6.279, "beta": 95.01}, "sites": [["Mn", "2a", 0, 0, 0], ["Cr", "2c", 0, 0, 0.5], ["Br", "4i", 0.3133, 0, 0.2867], ["Br", "8j", 0.1553, 0.1554, 0.756]], "relaxed_in": "r²SCAN+U+rVV10 (U = 1.7 eV on Mn and 1 eV on Cr)", "starting_structure": "a calculated one from the Alexandria database"}, "values": {"filled_shells": {"Mn 3d": {"electrons_per_atom": 5.2, "centre_eV": -3.95, "lower_mark_eV": -4.8, "upper_mark_eV": -1.8}, "Cr 3d": {"electrons_per_atom": 4.6, "centre_eV": -2.62, "lower_mark_eV": -4.8, "upper_mark_eV": -1.1}, "Br 4p": {"electrons_per_atom": 5.4, "centre_eV": -2.25, "lower_mark_eV": -4.2, "upper_mark_eV": -0.7}}, "states_at_the_fermi_level_per_eV_per_atom": 0.51, "mean_states_per_eV_per_atom_in_ranges_from_the_fermi_level": {"−1.5 to 0 eV": 1.0, "−0.3 to 0 eV": 0.36, "0 to 0.3 eV": 0.38, "0 to 1.5 eV": 0.083}, "shares_at_the_fermi_level_percent": {"Br 4p": 77, "Mn 3d": 20, "Cr 3d": 2, "the rest": 1}, "states_at_the_fermi_level_per_eV_per_atom_of_its_element": {"Mn 3d": 0.83, "Cr 3d": 0.083, "Br 4p": 0.52}}, "ground_state": {"method": "r²SCAN+U+rVV10", "program": "our DFT code", "energy_above_hull_meV_per_atom": 85, "magnetic_order": "ferromagnetic", "kind_of_order_is_decided_in_this_method": false}, "notes_on_the_results": {"notes": ["Within 1.5 eV of the Fermi level the density of states, per eV and atom and averaged over about 0.1 eV, is highest (1.92) at −1.00 eV. It stays above half of that from −1.48 to −0.53 eV. Unaveraged, it is under 0.002, as in a gap or a very light band, from about +0.42 to +1.62 eV.", "The remaining notes are on the crystal's structure and ground state.", "The magnetic order is undecided, since the lowest states are too close to rank with confidence.", "The electrons with a U may settle in several states, and this is the lowest that a search found in this cell.", "The crystal comes out as a metal with its U, which suits insulators: a U favours moments, and an order of charges or orbitals that would open a gap can be missed."]}, "run_times": {"this_property": ["Our DFT code, r²SCAN+U+rVV10 single point with density of states (8 atoms, 294 k-points, 1,584-point k-mesh for the density of states, spin-polarised): 84 s on 16 vCPUs (Intel Xeon)."]}}